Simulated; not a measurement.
{"material": "amorphous Sr₀.₇Hf₀.₃O₁.₃ on InGaSb₂", "family": "amorphous insulators on silicon, germanium and other cubic channels", "design": {"channel": "InGaSb2", "host": "Sr", "guest": "Hf", "share": 0.3, "nitrogen": 0}, "what": "one periodic stack of amorphous Sr₀.₇Hf₀.₃O₁.₃ and InGaSb₂(001), with two interfaces", "formula": "Ga24Hf21In24Sr49O103Sb40", "method": "A stack is periodic, with two abrupt interfaces on InGaSb₂(001), and has no native oxide, interlayer, hydrogen or fixed charge. Both of the channel's faces end in Ga and In. The insulator has just enough extra anions to take the electrons of the faces' cut bonds. The channel is an unstrained, ordered cell of eight atoms, and not a random alloy. The insulator was melted and quenched between the faces by the learned potential PET-MAD, with every mass set to 25 u, under restraints that keep the channel whole, its back bonds free of anions, the anions apart and the film unpolarised. Then r²SCAN relaxed it for up to about eight steps at one k-point, with the channel's inner planes held, and lined up the two sides by the potentials at their atoms. The insulator's edges are medians over 6 cells of the glass alone, which PET-MAD quenched and r²SCAN relaxed. They are from PBE0 with 1/ε∞ of exact exchange, in one snapshot of PET-MAD's zero-point and 300 K vibrations. The channel's edges are HSE06's at r²SCAN's lattice, with the valence edge raised as spin–orbit coupling raises r²SCAN's. The code is our DFT code, but for the channel's lattice and spin–orbit shift and the glass's ε∞, which are VASP's.", "check_against_measurements": {"summary": "This method failed its check, against internal photoemission from one group on 12 channels and photoemission from seven groups on silicon. Between channels, a change in the insulator's conduction edge over the channel's valence edge was 0.68 eV off (root mean square), where 0.5 was allowed and predicting no change gives 0.70. A change of insulator was 0.69 eV off for electrons, against 0.64, and 0.87 for holes, against 0.92. Without silica, both were about twice as far off as predicting no change. Against internal photoemission, the conduction edges of insulators other than silica lay 0.5 eV too low on silicon, on average, and 0.5 eV too high on germanium. Barriers for holes were 0.7 eV too high on average, and Al₂O₃'s and HfO₂'s on silicon 0.9 to 2.3 eV too high. Nine of the alloy channels weren't compared, SiGe among them. The channel's gap, which the barrier for electrons subtracts, is unchecked, as are the density, the permittivity and the bonds.", "properties": {}}, "caveats": ["The potential feels no long-range field, and it sets where the ions near the interface end up, and so the interface's dipole. Melting eight pairs again in r²SCAN moved their mean barriers by up to 0.7 eV, and the standard errors leave that out.", "A stack has a gap if r²SCAN gives it over 0.3 eV at its one k-point. The others are averaged in, and the mean is unsound if they are the majority.", "By our own rule, a cell is partly crystallised if its cations' strongest Bragg peak is over half a perfect crystal's. Glassy ones have 0.15 to 0.4 of it, and some lie between.", "The hybrid's gaps of these glasses can miss those of real films by about 2 eV either way. Silica's is 9.9 eV against a measured 8.9 (Afanas'ev and Stesmans, 2000)."], "caution": "Some of these results are doubtful; see the notes after them.", "this_stack": {"electron_barrier_ev": 2.251, "hole_barrier_ev": 2.953, "r2scan_gap_at_one_k_point_ev": 1.055}, "mean_of_all_stacks": {"electron_barrier_ev": 2.58, "hole_barrier_ev": 2.623, "percent_with_a_gap": 90.0}, "partly_crystallised": false, "strongest_bragg_peak_of_the_cations": 0.273, "mean_atom_of_the_channel_faces": {"bonds_to_insulator_anions": 2.0, "bonds_to_insulator_cations": 0.0, "bonds_along_the_face": 0.0, "share_with_under_four_bonds": 0.0}, "largest_force_left_ev_angstrom": 0.186, "quench_ps": 13.8, "structure_from_learned_potential": {"lattice_angstrom": [[12.697, 0.0, 0.0], [0.0, 12.697, 0.0], [0.0, 0.0, 38.611]], "sites_fractional": [["Ga", 0.0373, 0.0114, 0.415], ["In", 0.2343, 0.219, 0.414], ["Ga", 0.9603, 0.4818, 0.4069], ["In", 0.268, 0.7704, 0.4036], ["Ga", 0.4655, 0.9753, 0.4142], ["In", 0.7665, 0.2797, 0.4142], ["Ga", 0.5041, 0.5291, 0.4189], ["In", 0.7206, 0.7173, 0.4189], ["Sb", 0.1135, 0.3679, 0.3729], ["Sb", 0.3862, 0.1243, 0.371], ["Sb", 0.1111, 0.8757, 0.3667], ["Sb", 0.3884, 0.6234, 0.3681], ["Sb", 0.6078, 0.3831, 0.3754], ["Sb", 0.8882, 0.124, 0.3766], ["Sb", 0.6158, 0.8726, 0.3758], ["Sb", 0.8668, 0.6272, 0.3687], ["Ga", 0.998, 0.244, 0.3305], ["In", 0.2519, 0.0028, 0.3286], ["Ga", 0.995, 0.7464, 0.3279], ["In", 0.2467, 0.4957, 0.3299], ["Ga", 0.5018, 0.2535, 0.3307], ["In", 0.7515, 0.0006, 0.3324], ["Ga", 0.5041, 0.7537, 0.3294], ["In", 0.7403, 0.4933, 0.3289], ["Sb", 0.1164, 0.125, 0.2877], ["Sb", 0.3836, 0.375, 0.2877], ["Sb", 0.1164, 0.625, 0.2877], ["Sb", 0.3836, 0.875, 0.2877], ["Sb", 0.6164, 0.125, 0.2877], ["Sb", 0.8836, 0.375, 0.2877], ["Sb", 0.6164, 0.625, 0.2877], ["Sb", 0.8836, 0.875, 0.2877], ["Ga", 0.0, 0.0, 0.2466], ["In", 0.25, 0.25, 0.2466], ["Ga", 0.0, 0.5, 0.2466], ["In", 0.25, 0.75, 0.2466], ["Ga", 0.5, 0.0, 0.2466], ["In", 0.75, 0.25, 0.2466], ["Ga", 0.5, 0.5, 0.2466], ["In", 0.75, 0.75, 0.2466], ["Sb", 0.1164, 0.375, 0.2055], ["Sb", 0.3836, 0.125, 0.2055], ["Sb", 0.1164, 0.875, 0.2055], ["Sb", 0.3836, 0.625, 0.2055], ["Sb", 0.6164, 0.375, 0.2055], ["Sb", 0.8836, 0.125, 0.2055], ["Sb", 0.6164, 0.875, 0.2055], ["Sb", 0.8836, 0.625, 0.2055], ["Ga", 0.0, 0.25, 0.1644], ["In", 0.25, 0.0, 0.1644], ["Ga", 0.0, 0.75, 0.1644], ["In", 0.25, 0.5, 0.1644], ["Ga", 0.5, 0.25, 0.1644], ["In", 0.75, 0.0, 0.1644], ["Ga", 0.5, 0.75, 0.1644], ["In", 0.75, 0.5, 0.1644], ["Sb", 0.1164, 0.125, 0.1233], ["Sb", 0.3836, 0.375, 0.1233], ["Sb", 0.1164, 0.625, 0.1233], ["Sb", 0.3836, 0.875, 0.1233], ["Sb", 0.6164, 0.125, 0.1233], ["Sb", 0.8836, 0.375, 0.1233], ["Sb", 0.6164, 0.625, 0.1233], ["Sb", 0.8836, 0.875, 0.1233], ["Ga", 0.998, 0.0026, 0.0823], ["In", 0.249, 0.2517, 0.0799], ["Ga", 0.0013, 0.5003, 0.0817], ["In", 0.2532, 0.7469, 0.0821], ["Ga", 0.5009, 0.9999, 0.0844], ["In", 0.7433, 0.254, 0.0809], ["Ga", 0.502, 0.4973, 0.0801], ["In", 0.7558, 0.743, 0.0805], ["Sb", 0.1099, 0.3787, 0.0369], ["Sb", 0.3902, 0.1172, 0.0415], ["Sb", 0.1033, 0.8637, 0.0438], ["Sb", 0.3948, 0.6334, 0.0405], ["Sb", 0.6119, 0.3667, 0.0342], ["Sb", 0.875, 0.1245, 0.0407], ["Sb", 0.6202, 0.8824, 0.043], ["Sb", 0.8927, 0.6197, 0.0363], ["Ga", 0.9613, 0.2628, 0.9978], ["In", 0.2654, 0.9594, 0.0093], ["Ga", 0.0283, 0.7364, 0.9927], ["In", 0.2317, 0.5364, 0.0023], ["Ga", 0.5198, 0.2091, 0.9926], ["In", 0.7301, 0.0159, 0.9975], ["Ga", 0.4928, 0.7907, 0.9988], ["In", 0.7822, 0.4653, 0.9969], ["O", 0.1182, 0.9963, 0.7261], ["O", 0.0282, 0.5499, 0.4425], ["Sr", 0.7489, 0.8033, 0.5123], ["O", 0.6263, 0.0861, 0.5188], ["Hf", 0.2784, 0.3424, 0.6004], ["O", 0.1456, 0.6628, 0.9817], ["O", 0.0652, 0.1296, 0.889], ["Hf", 0.4958, 0.9676, 0.5101], ["Sr", 0.7536, 0.5579, 0.744], ["Sr", 0.4375, 0.5367, 0.7771], ["O", 0.5928, 0.6311, 0.436], ["O", 0.4257, 0.7028, 0.7363], ["O", 0.2333, 0.2836, 0.5529], ["Sr", 0.8785, 0.031, 0.6307], ["Sr", 0.9867, 0.4152, 0.4845], ["O", 0.6881, 0.1922, 0.5728], ["Sr", 0.4945, 0.2232, 0.4682], ["Sr", 0.2972, 0.0655, 0.5666], ["O", 0.22, 0.1489, 0.8265], ["Hf", 0.9473, 0.4218, 0.8234], ["O", 0.3532, 0.842, 0.8929], ["Sr", 0.0361, 0.6304, 0.766], ["Sr", 0.7819, 0.0657, 0.7902], ["O", 0.4787, 0.1576, 0.599], ["O", 0.5663, 0.746, 0.9608], ["O", 0.2687, 0.8918, 0.5908], ["Hf", 0.5391, 0.1884, 0.5512], ["Sr", 0.2033, 0.4672, 0.8184], ["O", 0.7446, 0.8889, 0.7979], ["Sr", 0.3361, 0.0314, 0.7197], ["Sr", 0.6731, 0.3097, 0.8249], ["O", 0.1819, 0.3146, 0.9172], ["O", 0.7684, 0.9454, 0.9513], ["Sr", 0.0404, 0.0127, 0.9428], ["Hf", 0.6383, 0.5176, 0.6695], ["Sr", 0.8363, 0.7923, 0.6937], ["O", 0.7095, 0.6458, 0.6858], ["Sr", 0.5448, 0.8055, 0.8977], ["O", 0.2369, 0.5753, 0.7628], ["O", 0.1405, 0.0983, 0.4315], ["Sr", 0.9885, 0.0613, 0.5028], ["O", 0.7494, 0.1345, 0.6658], ["O", 0.4292, 0.2219, 0.9564], ["O", 0.2655, 0.7991, 0.6841], ["Sr", 0.5132, 0.5579, 0.9537], ["O", 0.3699, 0.8755, 0.5069], ["O", 0.3686, 0.129, 0.7714], ["O", 0.7145, 0.5431, 0.9561], ["Hf", 0.7279, 0.5887, 0.8389], ["O", 0.8385, 0.698, 0.8457], ["O", 0.0741, 0.357, 0.7801], ["O", 0.877, 0.2846, 0.7986], ["O", 0.5933, 0.4955, 0.8237], ["Sr", 0.1277, 0.9047, 0.7872], ["O", 0.1544, 0.9473, 0.6536], ["O", 0.7041, 0.6654, 0.7938], ["O", 0.4644, 0.6209, 0.5321], ["Sr", 0.362, 0.4555, 0.5165], ["Sr", 0.3584, 0.5278, 0.644], ["O", 0.8993, 0.4876, 0.7756], ["Hf", 0.5186, 0.096, 0.782], ["O", 0.5025, 0.0374, 0.4553], ["Sr", 0.2819, 0.7248, 0.9404], ["Sr", 0.2332, 0.9556, 0.4714], ["O", 0.6232, 0.1224, 0.9752], ["O", 0.3345, 0.3688, 0.7783], ["O", 0.9737, 0.2023, 0.7213], ["O", 0.4111, 0.5045, 0.4539], ["Sr", 0.8747, 0.2927, 0.671], ["O", 0.2565, 0.1864, 0.6186], ["O", 0.5229, 0.9784, 0.8126], ["O", 0.4383, 0.8047, 0.6309], ["O", 0.5081, 0.4396, 0.8981], ["O", 0.7925, 0.0321, 0.7293], ["Sr", 0.9926, 0.2951, 0.9154], ["O", 0.0395, 0.3355, 0.8543], ["Sr", 0.5642, 0.8118, 0.7908], ["Sr", 0.0746, 0.5488, 0.6648], ["Sr", 0.6214, 0.2959, 0.7217], ["O", 0.1758, 0.0888, 0.5166], ["O", 0.3986, 0.3375, 0.6386], ["Sr", 0.0371, 0.1836, 0.8134], ["Hf", 0.2729, 0.682, 0.7255], ["O", 0.3809, 0.0158, 0.654], ["O", 0.266, 0.8321, 0.8242], ["Sr", 0.5313, 0.7557, 0.6817], ["O", 0.9671, 0.0337, 0.7797], ["Hf", 0.1023, 0.8576, 0.6928], ["O", 0.5136, 0.3315, 0.5336], ["Sr", 0.4577, 0.7174, 0.4764], ["Sr", 0.219, 0.5252, 0.4424], ["O", 0.6828, 0.2085, 0.4515], ["O", 0.595, 0.8606, 0.4887], ["O", 0.7945, 0.3642, 0.7255], ["Sr", 0.0272, 0.7015, 0.8611], ["Sr", 0.699, 0.026, 0.4606], ["Hf", 0.302, 0.8882, 0.6396], ["O", 0.488, 0.724, 0.8407], ["Sr", 0.0362, 0.2255, 0.5774], ["Sr", 0.6817, 0.0813, 0.9154], ["O", 0.1793, 0.4102, 0.4911], ["O", 0.1494, 0.7772, 0.7396], ["O", 0.8193, 0.7477, 0.4594], ["O", 0.5387, 0.1607, 0.6782], ["Hf", 0.1897, 0.2475, 0.5042], ["O", 0.8112, 0.4559, 0.8506], ["O", 0.2966, 0.1956, 0.6924], ["O", 0.3156, 0.1249, 0.8958], ["Hf", 0.6609, 0.0436, 0.6992], ["Sr", 0.4738, 0.2494, 0.8917], ["O", 0.2042, 0.659, 0.8823], ["Sr", 0.2338, 0.2225, 0.9685], ["O", 0.5077, 0.9321, 0.5597], ["O", 0.1711, 0.4233, 0.6241], ["O", 0.0262, 0.9326, 0.4548], ["Hf", 0.3392, 0.2449, 0.809], ["O", 0.6742, 0.2504, 0.8843], ["Sr", 0.5385, 0.5029, 0.5725], ["Sr", 0.4004, 0.0157, 0.9404], ["Sr", 0.0068, 0.744, 0.4428], ["Hf", 0.9366, 0.3517, 0.7484], ["Sr", 0.7725, 0.7531, 0.9597], ["Hf", 0.3914, 0.1826, 0.6521], ["O", 0.8658, 0.7183, 0.7491], ["Sr", 0.3968, 0.7799, 0.564], ["O", 0.0202, 0.7311, 0.6778], ["O", 0.0363, 0.5512, 0.8263], ["O", 0.7165, 0.3986, 0.65], ["O", 0.9953, 0.7884, 0.8063], ["Sr", 0.3747, 0.9907, 0.8525], ["Sr", 0.6372, 0.2406, 0.6295], ["O", 0.5715, 0.4759, 0.7137], ["O", 0.7403, 0.9626, 0.5896], ["O", 0.9636, 0.7997, 0.9571], ["O", 0.9547, 0.9444, 0.6878], ["Hf", 0.1999, 0.2075, 0.8784], ["O", 0.3006, 0.3241, 0.8543], ["O", 0.6421, 0.1919, 0.7743], ["O", 0.0178, 0.4268, 0.7092], ["O", 0.9108, 0.0994, 0.5624], ["O", 0.2163, 0.0294, 0.9637], ["O", 0.3598, 0.5597, 0.8381], ["O", 0.361, 0.8848, 0.4266], ["O", 0.8785, 0.3532, 0.9707], ["O", 0.6559, 0.91, 0.6751], ["O", 0.0322, 0.2504, 0.508], ["Sr", 0.2805, 0.476, 0.9015], ["O", 0.3744, 0.8599, 0.9822], ["Hf", 0.7624, 0.0606, 0.5521], ["O", 0.9817, 0.1878, 0.6338], ["O", 0.5381, 0.5706, 0.6356], ["O", 0.5303, 0.9994, 0.8976], ["Hf", 0.4988, 0.5608, 0.8643], ["Sr", 0.5602, 0.9637, 0.6164], ["O", 0.3593, 0.4658, 0.5818], ["Hf", 0.3254, 0.7297, 0.8569], ["O", 0.8809, 0.3856, 0.4318], ["O", 0.2443, 0.5652, 0.6916], ["O", 0.4251, 0.1173, 0.5221], ["Sr", 0.7066, 0.4229, 0.9078], ["Sr", 0.2073, 0.393, 0.7309], ["O", 0.3204, 0.5284, 0.9583], ["O", 0.8128, 0.978, 0.5095], ["O", 0.2061, 0.7162, 0.4497], ["Sr", 0.1314, 0.1343, 0.666], ["Hf", 0.839, 0.7712, 0.7973], ["O", 0.4247, 0.641, 0.9027], ["O", 0.5427, 0.0159, 0.7363], ["O", 0.4826, 0.2079, 0.8247], ["O", 0.035, 0.1886, 0.9657], ["O", 0.648, 0.6161, 0.8814], ["Hf", 0.9594, 0.049, 0.7289], ["O", 0.2955, 0.239, 0.4637]]}, "structure_after_r2scan": {"lattice_angstrom": [[12.697, 0.0, 0.0], [0.0, 12.697, 0.0], [0.0, 0.0, 38.611]], "sites_fractional": [["Ga", 0.031, 0.0076, 0.4127], ["In", 0.2241, 0.215, 0.4119], ["Ga", 0.9659, 0.4884, 0.4042], ["In", 0.272, 0.7714, 0.406], ["Ga", 0.4739, 0.9773, 0.4138], ["In", 0.7709, 0.2859, 0.4129], ["Ga", 0.5064, 0.5146, 0.4167], ["In", 0.7118, 0.7155, 0.4239], ["Sb", 0.1117, 0.3668, 0.3704], ["Sb", 0.3863, 0.1254, 0.3707], ["Sb", 0.1139, 0.8705, 0.3674], ["Sb", 0.3901, 0.6245, 0.368], ["Sb", 0.6124, 0.3802, 0.3724], ["Sb", 0.888, 0.1266, 0.3753], ["Sb", 0.6188, 0.8689, 0.3764], ["Sb", 0.8633, 0.6346, 0.3695], ["Ga", 0.9957, 0.2434, 0.3289], ["In", 0.2518, 0.0014, 0.329], ["Ga", 0.9941, 0.7453, 0.3281], ["In", 0.2491, 0.4978, 0.3296], ["Ga", 0.5011, 0.2526, 0.3296], ["In", 0.7513, 0.9998, 0.3326], ["Ga", 0.5051, 0.7535, 0.3293], ["In", 0.7438, 0.4971, 0.3286], ["Sb", 0.1164, 0.125, 0.2877], ["Sb", 0.3836, 0.375, 0.2877], ["Sb", 0.1164, 0.625, 0.2877], ["Sb", 0.3836, 0.875, 0.2877], ["Sb", 0.6164, 0.125, 0.2877], ["Sb", 0.8836, 0.375, 0.2877], ["Sb", 0.6164, 0.625, 0.2877], ["Sb", 0.8836, 0.875, 0.2877], ["Ga", 0.0, 0.0, 0.2466], ["In", 0.25, 0.25, 0.2466], ["Ga", 0.0, 0.5, 0.2466], ["In", 0.25, 0.75, 0.2466], ["Ga", 0.5, 0.0, 0.2466], ["In", 0.75, 0.25, 0.2466], ["Ga", 0.5, 0.5, 0.2466], ["In", 0.75, 0.75, 0.2466], ["Sb", 0.1164, 0.375, 0.2055], ["Sb", 0.3836, 0.125, 0.2055], ["Sb", 0.1164, 0.875, 0.2055], ["Sb", 0.3836, 0.625, 0.2055], ["Sb", 0.6164, 0.375, 0.2055], ["Sb", 0.8836, 0.125, 0.2055], ["Sb", 0.6164, 0.875, 0.2055], ["Sb", 0.8836, 0.625, 0.2055], ["Ga", 0.0, 0.25, 0.1644], ["In", 0.25, 0.0, 0.1644], ["Ga", 0.0, 0.75, 0.1644], ["In", 0.25, 0.5, 0.1644], ["Ga", 0.5, 0.25, 0.1644], ["In", 0.75, 0.0, 0.1644], ["Ga", 0.5, 0.75, 0.1644], ["In", 0.75, 0.5, 0.1644], ["Sb", 0.1164, 0.125, 0.1233], ["Sb", 0.3836, 0.375, 0.1233], ["Sb", 0.1164, 0.625, 0.1233], ["Sb", 0.3836, 0.875, 0.1233], ["Sb", 0.6164, 0.125, 0.1233], ["Sb", 0.8836, 0.375, 0.1233], ["Sb", 0.6164, 0.625, 0.1233], ["Sb", 0.8836, 0.875, 0.1233], ["Ga", 0.997, 0.0038, 0.0821], ["In", 0.2489, 0.252, 0.0801], ["Ga", 0.002, 0.4999, 0.0816], ["In", 0.2524, 0.7477, 0.0827], ["Ga", 0.5006, 0.001, 0.0845], ["In", 0.7437, 0.2532, 0.0805], ["Ga", 0.503, 0.497, 0.08], ["In", 0.7562, 0.7426, 0.0806], ["Sb", 0.112, 0.3786, 0.0364], ["Sb", 0.3897, 0.1189, 0.0414], ["Sb", 0.1049, 0.8657, 0.0439], ["Sb", 0.3949, 0.6343, 0.041], ["Sb", 0.6115, 0.3676, 0.0338], ["Sb", 0.8773, 0.1259, 0.0397], ["Sb", 0.6208, 0.8832, 0.0436], ["Sb", 0.8931, 0.6205, 0.0367], ["Ga", 0.9639, 0.2667, 0.9968], ["In", 0.2665, 0.9619, 0.0089], ["Ga", 0.0288, 0.7376, 0.9936], ["In", 0.2325, 0.538, 0.002], ["Ga", 0.5186, 0.209, 0.9923], ["In", 0.7289, 0.0171, 0.9976], ["Ga", 0.4923, 0.7913, 0.9997], ["In", 0.7825, 0.4672, 0.9968], ["O", 0.1356, 0.9989, 0.723], ["O", 0.0384, 0.5554, 0.4393], ["Sr", 0.735, 0.8171, 0.5135], ["O", 0.6303, 0.0857, 0.5173], ["Hf", 0.2896, 0.3445, 0.5987], ["O", 0.144, 0.6619, 0.9813], ["O", 0.0725, 0.1303, 0.8885], ["Hf", 0.5137, 0.9616, 0.5082], ["Sr", 0.7663, 0.5646, 0.7392], ["Sr", 0.4395, 0.5465, 0.7809], ["O", 0.5838, 0.6219, 0.4359], ["O", 0.4421, 0.7, 0.736], ["O", 0.2359, 0.2954, 0.5511], ["Sr", 0.9012, 0.0336, 0.6267], ["Sr", 0.988, 0.422, 0.481], ["O", 0.6972, 0.223, 0.5619], ["Sr", 0.4935, 0.254, 0.4616], ["Sr", 0.2922, 0.0596, 0.5648], ["O", 0.2281, 0.1524, 0.824], ["Hf", 0.9538, 0.4242, 0.8207], ["O", 0.3596, 0.8471, 0.8933], ["Sr", 0.0485, 0.6325, 0.7634], ["Sr", 0.7939, 0.0694, 0.7862], ["O", 0.5064, 0.1488, 0.5961], ["O", 0.5682, 0.7472, 0.9622], ["O", 0.2994, 0.886, 0.5888], ["Hf", 0.5431, 0.1903, 0.5465], ["Sr", 0.2097, 0.4673, 0.8176], ["O", 0.758, 0.8918, 0.7967], ["Sr", 0.3534, 0.0314, 0.7167], ["Sr", 0.6795, 0.3129, 0.824], ["O", 0.1856, 0.316, 0.9148], ["O", 0.7676, 0.9467, 0.9514], ["Sr", 0.0413, 0.0123, 0.9431], ["Hf", 0.6786, 0.5158, 0.6564], ["Sr", 0.8584, 0.7919, 0.6892], ["O", 0.7312, 0.6456, 0.6802], ["Sr", 0.5505, 0.8083, 0.9001], ["O", 0.2481, 0.5775, 0.7606], ["O", 0.135, 0.0915, 0.431], ["Sr", 0.9961, 0.0619, 0.4993], ["O", 0.7781, 0.1367, 0.6643], ["O", 0.4301, 0.2223, 0.9556], ["O", 0.2867, 0.8004, 0.6834], ["Sr", 0.5146, 0.5601, 0.9549], ["O", 0.382, 0.8804, 0.5077], ["O", 0.3805, 0.1356, 0.7684], ["O", 0.7164, 0.5472, 0.9561], ["Hf", 0.7344, 0.591, 0.8365], ["O", 0.8464, 0.6995, 0.8428], ["O", 0.0835, 0.3657, 0.7774], ["O", 0.8868, 0.2896, 0.795], ["O", 0.5969, 0.5, 0.8233], ["Sr", 0.14, 0.9043, 0.7846], ["O", 0.1791, 0.9454, 0.6504], ["O", 0.7129, 0.6665, 0.7906], ["O", 0.4652, 0.6154, 0.5249], ["Sr", 0.3553, 0.4617, 0.5144], ["Sr", 0.4153, 0.5133, 0.6474], ["O", 0.9071, 0.4933, 0.773], ["Hf", 0.5306, 0.1043, 0.7787], ["O", 0.4957, 0.0494, 0.4549], ["Sr", 0.2819, 0.7282, 0.9409], ["Sr", 0.2849, 0.0141, 0.4704], ["O", 0.6227, 0.1234, 0.975], ["O", 0.3448, 0.3741, 0.7781], ["O", 0.9859, 0.2068, 0.7216], ["O", 0.4215, 0.4495, 0.4482], ["Sr", 0.903, 0.2963, 0.6679], ["O", 0.2808, 0.1833, 0.6144], ["O", 0.5341, 0.9854, 0.8089], ["O", 0.4603, 0.7933, 0.6306], ["O", 0.5151, 0.4445, 0.8987], ["O", 0.8094, 0.0316, 0.7264], ["Sr", 0.9967, 0.2935, 0.9128], ["O", 0.0457, 0.3352, 0.851], ["Sr", 0.5755, 0.8149, 0.7913], ["Sr", 0.1017, 0.549, 0.6609], ["Sr", 0.6347, 0.2993, 0.7153], ["O", 0.1778, 0.097, 0.5166], ["O", 0.4175, 0.3321, 0.6343], ["Sr", 0.049, 0.1894, 0.807], ["Hf", 0.2905, 0.6817, 0.7229], ["O", 0.4066, 0.0095, 0.6507], ["O", 0.2762, 0.8353, 0.8238], ["Sr", 0.5579, 0.7573, 0.6814], ["O", 0.9809, 0.0335, 0.776], ["Hf", 0.1221, 0.8595, 0.69], ["O", 0.501, 0.3269, 0.5266], ["Sr", 0.4456, 0.7267, 0.471], ["Sr", 0.2291, 0.5136, 0.4369], ["O", 0.6824, 0.2225, 0.4509], ["O", 0.6028, 0.8702, 0.4765], ["O", 0.8065, 0.3744, 0.7205], ["Sr", 0.0348, 0.7043, 0.8587], ["Sr", 0.7041, 0.0398, 0.4579], ["Hf", 0.3273, 0.8816, 0.638], ["O", 0.4946, 0.7286, 0.841], ["Sr", 0.0413, 0.244, 0.5752], ["Sr", 0.6864, 0.0854, 0.9153], ["O", 0.1824, 0.4118, 0.4874], ["O", 0.1652, 0.7771, 0.7369], ["O", 0.8137, 0.728, 0.4647], ["O", 0.5665, 0.161, 0.6728], ["Hf", 0.1882, 0.2552, 0.503], ["O", 0.8174, 0.4585, 0.8482], ["O", 0.324, 0.1902, 0.6876], ["O", 0.3216, 0.127, 0.8939], ["Hf", 0.6809, 0.0461, 0.6945], ["Sr", 0.4795, 0.2537, 0.8914], ["O", 0.2094, 0.6654, 0.8826], ["Sr", 0.2343, 0.2231, 0.9664], ["O", 0.5667, 0.8843, 0.5504], ["O", 0.1705, 0.4072, 0.6219], ["O", 0.9922, 0.9335, 0.4507], ["Hf", 0.3494, 0.2473, 0.8075], ["O", 0.6786, 0.2555, 0.8842], ["Sr", 0.5487, 0.4912, 0.5623], ["Sr", 0.4014, 0.0159, 0.9388], ["Sr", 0.9911, 0.7447, 0.445], ["Hf", 0.9468, 0.3593, 0.7454], ["Sr", 0.7754, 0.7551, 0.9613], ["Hf", 0.4175, 0.1778, 0.6465], ["O", 0.8766, 0.7213, 0.7457], ["Sr", 0.4184, 0.7657, 0.561], ["O", 0.0418, 0.7321, 0.6744], ["O", 0.0443, 0.5529, 0.8247], ["O", 0.7606, 0.3951, 0.6399], ["O", 0.0054, 0.7882, 0.8035], ["Sr", 0.3899, 0.9935, 0.8513], ["Sr", 0.6723, 0.2301, 0.6228], ["O", 0.5777, 0.4691, 0.6914], ["O", 0.7461, 0.0047, 0.5907], ["O", 0.9666, 0.8032, 0.9578], ["O", 0.9749, 0.945, 0.6845], ["Hf", 0.2054, 0.2082, 0.876], ["O", 0.3084, 0.3258, 0.8528], ["O", 0.653, 0.2023, 0.7719], ["O", 0.0329, 0.4333, 0.707], ["O", 0.9231, 0.1117, 0.5599], ["O", 0.2174, 0.0294, 0.9629], ["O", 0.3651, 0.564, 0.8396], ["O", 0.3685, 0.8871, 0.4269], ["O", 0.8798, 0.3565, 0.9702], ["O", 0.6747, 0.9111, 0.6711], ["O", 0.0327, 0.2577, 0.5057], ["Sr", 0.285, 0.4789, 0.9009], ["O", 0.3758, 0.8617, 0.9823], ["Hf", 0.7734, 0.0831, 0.5487], ["O", 0.005, 0.1863, 0.6311], ["O", 0.5833, 0.5593, 0.6204], ["O", 0.5363, 0.0017, 0.8965], ["Hf", 0.5065, 0.5663, 0.8653], ["Sr", 0.5745, 0.9532, 0.6099], ["O", 0.37, 0.47, 0.5818], ["Hf", 0.3323, 0.7346, 0.8576], ["O", 0.8855, 0.3926, 0.4293], ["O", 0.2724, 0.5633, 0.6888], ["O", 0.4291, 0.0988, 0.5247], ["Sr", 0.7132, 0.4283, 0.9075], ["Sr", 0.2205, 0.3994, 0.7296], ["O", 0.3205, 0.5326, 0.9576], ["O", 0.8162, 0.9884, 0.5087], ["O", 0.2549, 0.6912, 0.4518], ["Sr", 0.1576, 0.1334, 0.6613], ["Hf", 0.8489, 0.7717, 0.7945], ["O", 0.4308, 0.6457, 0.9033], ["O", 0.5618, 0.0272, 0.7328], ["O", 0.4922, 0.2101, 0.8233], ["O", 0.0351, 0.1909, 0.9644], ["O", 0.6571, 0.6203, 0.8797], ["Hf", 0.9755, 0.0513, 0.7256], ["O", 0.2886, 0.2225, 0.4624]]}, "definitions": "The barrier for holes is the channel's valence edge less the insulator's, and that for electrons is the insulator's conduction edge less the channel's. By our own rule, the glass's valence edge passes over one filled level for every 20 anions, which in oxides usually puts it 0.2 to 0.7 eV under the highest, and with nitrogen can put it further. Its conduction edge passes over up to as many empty levels that are spread over fewer than ten atoms.", "notes_on_the_results": {"caveats": ["The channel has next to no gap in this calculation, and any that the real one has would lower the barrier for electrons."]}, "run_times": ["r²SCAN and HSE06 on the channel's crystal in our DFT code (8 atoms): 296 s on 16 vCPUs (Intel Xeon).", "melt, quench and vibrations of the glass with PET-MAD, 6 runs (99 atoms): 1,727 to 2,499 s each on 4 vCPUs (AMD EPYC).", "r²SCAN relaxation of the glass in our DFT code, 6 runs (99 atoms): 224 to 1,028 s each on 16 vCPUs (AMD EPYC, Intel Xeon).", "levels of the glass in our DFT code, once with HSE06 and twice with dielectric-dependent PBE0, 6 runs (99 atoms): 492 to 1,170 s each on 16 vCPUs (AMD EPYC, Intel Xeon).", "melt and quench of the insulator on the channel with PET-MAD, 10 runs (261 atoms): 684 to 2,355 s each on 16 vCPUs (AMD EPYC, Intel Xeon).", "r²SCAN relaxation of the stack in our DFT code, 10 runs (261 atoms): 625 to 1,396 s each on 16 vCPUs (AMD EPYC, Intel Xeon)."]}